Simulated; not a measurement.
{"formula": "RbAsP2O8", "space_group": "P-3", "property": "refractive index and optical absorption", "method": {"name": "r²SCAN by independent particles, moved to HSE06's gap, without excitons, local fields, phonons or spin–orbit coupling", "program": "dft", "known_error": "In our tests on 54 crystals with direct gaps over 1.2 eV, it missed the refractive index measured below the gap by 3% on average, while Abbe numbers were about a quarter too high, and absorption near the edge was often only half the measured."}, "notes": ["Coordinates of k are in the reciprocal axes of the conventional cell.", "The remaining notes are on the crystal's structure and ground state.", "The gap in r²SCAN is typically 20 to 30% too narrow, by our tests."], "structure": {"cell": {"a": 4.644, "c": 8.786}, "sites": [["Rb", "1a", 0, 0, 0], ["As", "1b", 0, 0, 0.5], ["P", "2d", "1/3", "2/3", 0.3134], ["O", "2d", "1/3", "2/3", 0.1452], ["O", "6g", 0.0425, 0.3338, 0.3776]], "relaxed_in": "r²SCAN", "starting_structure": "a calculated one from the Open Quantum Materials Database"}, "values": {"refractive_index_at_long_wavelengths": 1.63, "electronic_permittivity": 2.66, "refractive_index_at_589_nm": 1.65, "refractive_index_at_589_nm_by_polarisation": {"across c": 1.63, "along c": 1.68}, "birefringence_at_long_wavelengths": 0.042, "birefringence_at_589_nm": 0.047, "abbe_number": 57, "onset_of_direct_absorption_at_1_per_μm_eV": 5.77, "onset_above_band_gap_eV": 0.29, "onset_of_direct_absorption_at_10_per_μm_eV": 5.92, "direct_absorption_at_589_nm_per_μm": 0, "efficiency_of_an_ideal_solar_cell_0.5_μm_thick_by_direct_absorption_percent": 0.0}, "ground_state": {"method": "r²SCAN", "program": "dft", "energy_above_hull_meV_per_atom": 0, "magnetic_order": "none"}, "notes_on_the_results": {"notes": ["Every transition is moved up by 1.26 eV, which makes the least direct gap 5.62 eV, as in HSE06. The band gap in HSE06 is 5.48 eV, and without phonons nothing is absorbed between the two.", "The transition across r²SCAN's least direct gap, at a point near k = (0, 0, 0.2), is weak: its Kane energy 2|p|²/m is 0.04 eV, as a mean over polarisations (0.05 across c and 0.00 along c). That is summed over the 2 transitions within about 0.03 eV of the lowest. The first transition at that point whose mean Kane energy is 1 eV or more lies 1.37 eV higher.", "Some polarisation reaches 1 per μm at 5.71 eV, and at 5.89 eV all of them do, a spread of 0.18 eV. By axis, it is first reached at 5.89 eV across c and 5.71 eV along c.", "Up to 13 eV, the mean ε₂, smoothed by 0.1 eV, has 7 peaks, of which the lowest in energy and the most prominent are 2.3 at 6.1 eV, 1.2 at 7.0 eV, 2.4 at 10.4 eV and 3.3 at 12.6 eV.", "The onsets share the error of HSE06's gap. In our tests on crystals other than halides to which it gave 4 to 6 eV, HSE06 missed 14 measured band gaps by 0.4 eV on average, nearly always too narrow, and 28 edges of absorption by as much, either way."]}, "run_times": {"this_property": ["HSE06 single point with band energies (12 atoms, 36 k-points, bands at 5 k-points): 14 s on 16 vCPUs (Intel Xeon).", "r²SCAN single point with independent-particle optics (12 atoms, 150 k-points, 75-point k-mesh for the optics, 77 bands, k·p interpolation between the k-points): 17 s on 4 vCPUs (AMD EPYC).", "r²SCAN single point with independent-particle optics (12 atoms, 150 k-points, 1 k-point for the optics, 22 empty bands): 9 s on 4 vCPUs (AMD EPYC).", "Together these used 5.5 vCPU-minutes."]}}